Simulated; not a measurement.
{"formula": "AuIn", "space_group": "Cmcm", "property": "plasma frequency and Fermi velocity", "method": {"name": "r²SCAN", "program": "The DFT code and BoltzTraP2 26.3.1", "known_error": "In our tests on 28 metals, its plasma frequencies missed the measured ones by 13% in the median and were mostly too high, most of all in the magnets Fe and FeSn, at 1.7 and 2.6 times the measured."}, "notes": ["BoltzTraP2 interpolated the bands from 649 irreducible k-points. The sums over the Fermi surface are at 300 K, without spin–orbit coupling. The plasma frequency is Drude's, unscreened. All electrons are taken to have one mean free path λ, which isn't calculated. Correlations that make electrons heavier are left out."], "values": {"plasma_frequency_eV": 7.47, "rms_fermi_velocity_1e5_m_per_s": 12.6, "resistivity_times_mean_free_path_1e-16_ohm_m2": 11.5, "lowest_plasma_frequency_eV": 6.93, "highest_plasma_frequency_eV": 8.16, "resistivity_times_mean_free_path_along_best_axis_1e-16_ohm_m2": 9.91, "resistivity_times_mean_free_path_along_worst_axis_1e-16_ohm_m2": 13.4}, "structure": {"cell": {"a": 3.661, "b": 10.693, "c": 4.298}, "sites": [["Au", "4c", 0, 0.0908, 0.25], ["In", "4c", 0, 0.3531, 0.25]], "relaxed_in": "r²SCAN", "starting_structure": "a calculated one from the Alexandria database"}, "ground_state": {"method": "r²SCAN", "program": "dft", "energy_above_hull_meV_per_atom": 8, "magnetic_order": "none"}, "notes_on_the_results": {"notes": ["The plasma frequency is 8.16 eV along c, 7.25 along a and 6.93 along b, with a root mean square of 7.47.", "The resistivity times λ is 9.91 × 10⁻¹⁶ Ω m² along c, 11.8 along a and 13.4 along b, with a harmonic mean of 11.5.", "The remaining notes are on the crystal's structure and ground state.", "The crystal's relaxation began in space group P2_1/m with 4 atoms in the primitive cell, and ended within 0.03 Å of the higher symmetry of space group Cmcm.", "The crystal lies 8 meV per atom above another structure of this formula, one from our own calculations in space group Cmcm too but with its atoms arranged differently."]}, "run_times": {"this_property": ["r²SCAN single point with band energies, 2 runs (4 atoms, 528 k-points): 15 s (bands at 252 k-points) and 21 s (bands at 320 k-points) on 4 vCPUs (AMD EPYC).", "r²SCAN single point with band energies (4 atoms, 528 k-points, bands at 649 k-points): 9 s on 16 vCPUs (AMD EPYC).", "BoltzTraP2, band interpolation and Boltzmann transport, 2 runs (4 atoms, 4 bands): 10 s (252 irreducible k-points) and 13 s (649 irreducible k-points) on 4 vCPUs (AMD EPYC).", "Together these used 6.3 vCPU-minutes."]}}